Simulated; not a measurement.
{"formula": "Si", "space_group": "P6_3/mmc", "property": "spin–orbit splittings at the band edges", "method": {"name": "r²SCAN with spin–orbit coupling", "program": "dft", "known_error": "In our tests on 11 semiconductors with no atom heavier than tellurium, r²SCAN's split-off energies were typically 5% under the measured ones (in Carrier and Wei, arXiv:cond-mat/0403409), while its gaps are usually too narrow, and its spin splittings have had only one test against measurement (Sakano et al., arXiv:1205.3005)."}, "notes": ["The bands, and so the gap, were made self-consistent with spin–orbit coupling, with no atom moved.", "The crystal has an inversion, which with time reversal keeps every level twofold, so no band's spins are split."], "caution": "The crystal's structure or ground state is in some doubt; see the notes after the results.", "values": {"r²SCAN_gap_without_the_coupling_eV": 0.61, "r²SCAN_gap_with_the_coupling_eV": 0.59, "valence_top_at": "Γ", "conduction_bottom_at": "M", "valence_spin_splitting_meV": 0, "valence_spin_splitting_coefficient_α_eV_Å": 0, "conduction_spin_splitting_meV": 0, "conduction_spin_splitting_coefficient_α_eV_Å": 0}, "measured": ["Measured: band gap 1.2 eV (4-layer polytype, optical transmission).", "Measured: optical gap 1.2 eV (4H, single crystal)."], "structure": {"cell": {"a": 3.832, "c": 6.341}, "sites": [["Si", "4f", "1/3", "2/3", 0.0631]], "relaxed_in": "r²SCAN", "starting_structure": "a calculated one from the Materials Project"}, "ground_state": {"method": "r²SCAN", "program": "dft", "energy_above_hull_meV_per_atom": 13, "magnetic_order": "none"}, "notes_on_the_results": {"notes": ["Without the coupling, neither edge is a threefold level that lies clear of the other bands, so no split-off energy is given.", "The remaining notes are on the crystal's structure and ground state.", "Another structure of this formula, a measured one (COD 4104917) in space group Fd-3m, lies 13 meV per atom below the crystal.", "At its size, the gap in r²SCAN is typically 20 to 40% too narrow, by our tests, and can be under half the real one."]}, "run_times": {"this_property": ["r²SCAN+SOC single point with band energies (4 atoms, 245 k-points, with a search for the band edges): 8 s on 16 vCPUs (AMD EPYC)."]}}